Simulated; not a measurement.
{"formula": "HfZr2NbZn8", "space_group": "R3m", "property": "orbital make-up of the electronic states", "method": {"name": "r²SCAN, with Löwdin's projections of the states", "program": "our DFT code", "known_error": "In our tests on 61 crystals, our DFT code and VASP agreed within 0.05 eV on a centre and 1 point on a share nine times in ten, but another choice of orbitals often changes a share by 10 to 60% of itself, and typically moves a centre by 0.1 eV, or by 0.3 for an early metal's d and 0.7 for a metal's p."}, "notes": ["Our DFT code projects the states on free atoms' orbitals, made orthogonal by Löwdin's method, and our own script averages over energy, so counts and shares are approximate.", "A shell's centre is the mean energy of the middle 80% of its filled states, over all its element's atoms, and its marks are the means around their 10% and 90% points. Its count includes its share of the bonds, so a formally empty shell has one too.", "In our tests against measurement (in arXiv:1505.05245 and arXiv:2007.11150), r²SCAN put the d states of Zn and Cd 1.6 to 3.2 eV too high.", "Energies are from the Fermi level, and states are counted down to −17 eV. A shell may have gaps between its marks, so its centre is a mean and needn't be a level. Weight in a distant band can pull a mark far out, and the centre too.", "Densities of states are of both spins, and are converged to about 5%, except beside narrow peaks and in dips. Those at the Fermi level are averaged over about 0.1 eV, so beside a steep edge they take in its tail.", "The rest of the states lies in shells that aren't named, such as most elements' outer s, or in no orbital, as between the atoms. Most metals' empty p shells aren't projected on, so their neighbours' counts and shares take in part of that weight.", "These states are calculated without spin–orbit coupling, which would split Hf 5d.", "The remaining notes are on the crystal's structure and ground state.", "r²SCAN can give a metal moments that are too large, or that the real one lacks, and can choose the wrong order."], "values": {"filled_shells": {"Hf 5d": {"electrons_per_atom": 3.6, "centre_eV": -1.64, "lower_mark_eV": -5.9, "upper_mark_eV": -0.3}, "Zr 4d": {"electrons_per_atom": 3.6, "centre_eV": -1.67, "lower_mark_eV": -5.3, "upper_mark_eV": -0.5}, "Nb 4d": {"electrons_per_atom": 4.8, "centre_eV": -1.42, "lower_mark_eV": -4.8, "upper_mark_eV": -0.3}, "Zn 3d": {"electrons_per_atom": 9.9, "centre_eV": -7.4, "lower_mark_eV": -8.0, "upper_mark_eV": -6.9}}, "states_at_the_fermi_level_per_eV_per_atom": 0.41, "mean_states_per_eV_per_atom_in_ranges_from_the_fermi_level": {"−1.5 to 0 eV": 0.7, "−0.3 to 0 eV": 0.48, "0 to 0.3 eV": 0.5, "0 to 1.5 eV": 0.4}, "shares_at_the_fermi_level_percent": {"Zr 4d": 28, "Nb 4d": 25, "Hf 5d": 15, "Zn 3d": 2, "the rest": 29}, "states_at_the_fermi_level_per_eV_per_atom_of_its_element": {"Hf 5d": 0.75, "Zr 4d": 0.7, "Nb 4d": 1.24, "Zn 3d": 0.012}}, "structure": {"cell": {"a": 5.147, "c": 25.072}, "sites": [["Hf", "3a", 0, 0, 0], ["Zr", "3a", 0, 0, 0.1257], ["Zr", "3a", 0, 0, 0.5024], ["Nb", "3a", 0, 0, 0.6242], ["Zn", "3a", 0, 0, 0.313], ["Zn", "3a", 0, 0, 0.8131], ["Zn", "9b", 0.1659, 0.8341, 0.8985], ["Zn", "9b", 0.1682, 0.8318, 0.3945]], "relaxed_in": "r²SCAN", "starting_structure": "a calculated one, made by putting other elements into a structure from the Materials Project or the Crystallography Open Database and relaxing it with the learned potential PET-OMat"}, "ground_state": {"method": "r²SCAN", "program": "our DFT code", "energy_above_hull_meV_per_atom": 13, "magnetic_order": "antiferromagnetic"}, "notes_on_the_results": {"notes": ["Within 1.5 eV of the Fermi level the density of states, per eV and atom and averaged over about 0.1 eV, is highest (0.93) at −0.90 eV. It stays above half of that from −1.88 to −0.18 eV, which reaches beyond those 1.5 eV. Within 1.5 eV of the Fermi level it is lowest (0.17) at +1.40 eV."]}, "run_times": {"this_property": ["Our DFT code, r²SCAN single point with density of states (24 atoms, 8×8×8 k-mesh, 15×15×15 k-mesh for the density of states, spin-polarised): 13 min on 16 vCPUs (AMD EPYC)."]}}